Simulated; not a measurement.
{"formula": "Ce7Rh3", "space_group": "P6_3mc", "property": "orbital make-up of the electronic states", "method": {"name": "r²SCAN, with Löwdin's projections of the states", "program": "our DFT code", "known_error": "In our tests on 61 crystals, our DFT code and VASP agreed within 0.05 eV on a centre and 1 point on a share nine times in ten, but another choice of orbitals often changes a share by 10 to 60% of itself, and typically moves a centre by 0.1 eV, or by 0.3 for an early metal's d and 0.7 for a metal's p."}, "notes": ["Our DFT code projects the states on free atoms' orbitals, made orthogonal by Löwdin's method, and our own script averages over energy, so counts and shares are approximate.", "A shell's centre is the mean energy of the middle 80% of its filled states, over all its element's atoms, and its marks are the means around their 10% and 90% points. Its count includes its share of the bonds, so a formally empty shell has one too.", "Energies are from the Fermi level, and states are counted down to −12 eV, or −17 for Ce 5d. A shell may have gaps between its marks, so its centre is a mean and needn't be a level. Weight in a distant band can pull a mark far out, and the centre too.", "Densities of states are of both spins, and are converged to about 5%, except beside narrow peaks and in dips. Those at the Fermi level are averaged over about 0.1 eV, so beside a steep edge they take in its tail.", "The rest of the states lies in shells that aren't named, such as most elements' outer s, or in no orbital, as between the atoms. Most metals' empty p shells aren't projected on, so their neighbours' counts and shares take in part of that weight.", "The d shell of Ce is wide enough to take in part of the neighbours' states, so its weight in the filled states and at the Fermi level can be too high.", "These states are calculated without spin–orbit coupling, which would split Ce 4f.", "The remaining notes are on the crystal's structure and ground state.", "r²SCAN leaves the 4f electron of trivalent Ce at the Fermi level, which can make an insulator a metal. A partly filled 4f shell has several states in r²SCAN, and a calculation can end in one that is up to 0.1 eV per atom above the lowest.", "r²SCAN can give a metal moments that are too large, or that the real one lacks, and can choose the wrong order."], "values": {"filled_shells": {"Ce 5d": {"electrons_per_atom": 2.2, "centre_eV": -1.62, "lower_mark_eV": -3.3, "upper_mark_eV": -0.2}, "Ce 4f": {"electrons_per_atom": 1.1, "centre_eV": -0.32, "lower_mark_eV": -2.0, "upper_mark_eV": -0.1}, "Rh 4d": {"electrons_per_atom": 8.2, "centre_eV": -2.83, "lower_mark_eV": -3.4, "upper_mark_eV": -2.1}}, "states_at_the_fermi_level_per_eV_per_atom": 1.74, "mean_states_per_eV_per_atom_in_ranges_from_the_fermi_level": {"−1.5 to 0 eV": 1.22, "−0.3 to 0 eV": 2.75, "0 to 0.3 eV": 1.41, "0 to 1.5 eV": 4.11}, "shares_at_the_fermi_level_percent": {"Ce 4f": 58, "Ce 5d": 32, "Rh 4d": 3, "the rest": 6}, "states_at_the_fermi_level_per_eV_per_atom_of_its_element": {"Ce 5d": 0.79, "Ce 4f": 1.45, "Rh 4d": 0.19}}, "structure": {"cell": {"a": 9.817, "c": 6.454}, "sites": [["Ce", "2b", "1/3", "2/3", 0], ["Ce", "6c", 0.1252, 0.8748, 0.242], ["Ce", "6c", 0.4637, 0.5363, 0.5252], ["Rh", "6c", 0.1866, 0.8134, 0.7651]], "relaxed_in": "r²SCAN", "starting_structure": "a calculated one from the Materials Project"}, "ground_state": {"method": "r²SCAN", "program": "our DFT code", "energy_above_hull_meV_per_atom": 0, "magnetic_order": "ferromagnetic"}, "notes_on_the_results": {"notes": ["Within 1.5 eV of the Fermi level the density of states, per eV and atom and averaged over about 0.1 eV, is highest (7.39) at +1.40 eV. Within 1.5 eV of the Fermi level it is lowest (0.45) at −1.45 eV."]}, "run_times": {"this_property": ["Our DFT code, r²SCAN single point with density of states (20 atoms, 96 k-points, 640-point k-mesh for the density of states, spin-polarised): 18 min on 16 vCPUs (AMD EPYC).", "Our DFT code, r²SCAN single point with density of states (20 atoms, 441 k-points, 640-point k-mesh for the density of states, spin-polarised): 29 min on 32 vCPUs (Intel Xeon).", "Our DFT code, r²SCAN single point with density of states, with its SCF unconverged (20 atoms, 441 k-points, 640-point k-mesh for the density of states, spin-polarised): 18 min on 16 vCPUs (AMD EPYC).", "Together these used 25 vCPU-hours."]}}